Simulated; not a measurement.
{"defect": "a vacancy of N", "passivant": "O", "place": "3.9 Å into the GaN from interface 1, the Ga face, (0001), of GaN under Si₃N₄", "stack": "Si₃N₄ on the polar faces of GaN", "series": ["the passivants of one N vacancy (at N104, a vacancy of N) in a stack of Si₃N₄ on the polar faces of GaN, by the passivant", "O at the N vacancy of GaN in a stack of Si₃N₄ on the polar faces of GaN, by its depth at interface 1, the Ga face, (0001), of GaN under Si₃N₄", "O, at the vacancy that N104 leaves in a stack of Si₃N₄ on the polar faces of Al₀.₂₅Ga₀.₇₅N, and in stacks of the same bonding, by the channel's share of Al"], "model": "The clean cell has 292 atoms and is 11.5 × 11.5 Å in the plane. It repeats 12 Å of GaN and 11 Å of amorphous Si₃N₄, with no vacuum. In the plane the GaN has r²SCAN's lattice constant (a = 3.184 Å). The film is one small network of about 3.0 g/cm³, which stands in for the glass. 10% of its atoms are H, which its band edges and permittivity leave out. Interface 1 has 13 Ga–N bonds to the film. Interface 2 has seven N–Si bonds to the film, with three threefold N atoms left unbonded to it. Both faces' bonding was chosen by counting electrons, to fill every bond and to offset the crystal's polarisation. In r²SCAN the highest filled level, which lies mostly on N in the film, is 0.4 eV over the channel's valence edge. The cell has one twofold N atom, five fourfold N atoms and one fivefold Si atom. The cell is one of 48 networks that were annealed by switching bonds under a model of springs, with 21 H atoms on chosen sorts of site. The learned potential PET-MAD relaxed the lowest, and r²SCAN chose among eight for a low energy, a clean gap, a small field in the channel and a usual density. The cell was aged until 47 anneals and pushes with PET-MAD proposed nothing that r²SCAN put 0.01 eV lower. r²SCAN then relaxed its atoms and its period. A real interface has many local structures, and this is only one.", "method": "Plane-wave PAW DFT in our DFT code, with waves that fade out about a cutoff of 510 eV and end at 561, the one k-point (¼, ¼, ¼) and 0.01 eV of Gaussian smearing. The meta-GGA r²SCAN and the screened hybrid HSE06 each relaxed all the atoms, at a fixed lattice. The learned potential PET-MAD, which knows no charge, relaxed 86 starts of the bare defect and 52 with the passivant, and proposed their forms. Rough neutral single points, and then the relaxed states' orbitals, suggested which charges could be stable with the Fermi level between about 0.0 and 3.5 eV on HSE06's scale below. No charge past ±4 was tried, nor past ±2 in a cell that differs from the clean one only by an O atom or an added H. r²SCAN relaxed the likeliest forms, and any that were built by rule, with the charge +3, +2, +1, 0, −1, −2, −3 or −4 when bare and +1 or 0 with the passivant. In each charge that the bare defect or the passivated one held, it also relaxed any new form among the lowest two that another learned potential found from those forms and 32 or more distortions. For the bare and the passivated defect that search had two rounds, whose starts and forms are counted together, repeats included. The second had more and other distortions, and handed up to twice as many forms to r²SCAN. HSE06 relaxed the lowest of them, and further starts. Each charge's lowest state was then solved again with a free spin and a search for lower electronic states. A charge counts only if it stays at the defect, and its periodic images are removed by this study's own solution of Komsa and Pasquarello's model for layered dielectrics. The single points are only of the charges that HSE06 holds. So small a cell can't show a shallow level. A layer's band edges are calculated apart, in the same functional on a k-mesh, and lined up by the potential at its inner atoms. They are the bulk material's, and lack a thin layer's confinement, though a monolayer's are those of the lone sheet. A crystal's have r²SCAN's shift from spin–orbit coupling, which nothing else has, and a glass's lie in the tails of its bands. No energy has vibrations or temperature.", "known_errors": "Against 10 measured activation energies of H₂'s reaction with dangling bonds and of the H's loss, with zero-point terms, HSE06 was 0.35 eV off on average (16% of their size). That missed our marks, but beat predicting no change between like cases. The others' mean misses were: HISS 0.36 eV (17%), r²SCAN 0.39 eV (18%). At the Si and Ge of a channel, its barriers counted from H₂ in the gas were on average 0.33 eV too low (21%), and its energies to free an H atom 0.48 eV too high (18%). Some of the measured barriers count from H₂ dissolved in the oxide, which could move that first error by 0.1 eV (6%) either way. Those are all in Si, SiGe, SiC or SiO₂, and no other material's, passivant's or step's energy was checked. r²SCAN's anharmonic X–H stretches were on average 2.6% from 12 measured ones, some of them on free surfaces. That failed our check, as it did no better between like cases than predicting no change. Against 10 measured levels of dangling bonds at Si and SiC under SiO₂, HSE06 was 0.58 eV off on average (28% of the gap). That failed our check, as it did no better between like cases than predicting no change. On Si its +1/0 levels were on average 0.31 eV too low (28%), and its 0/−1 levels 0.13 eV too high (12%). On SiC those of a C adatom over a second-layer C, which may not be the measured centre, were 2.01 eV too high (62%). On the hollow site, which was tried afterwards, its +1/0 level was 0.43 eV too low (13%), and its 0/−1 level 0.92 eV too high (28%). Against 46 measured levels of main-group defects in bulk crystals, placed in the middle of such stacks' channels, HSE06 gave a value for 43, and was 0.13 eV off on average (7% of the gap). That missed our marks, but beat predicting no change between like cases. Against 24 measured levels of transition metals placed likewise, HSE06 was 0.18 eV off on average (13% of the gap). That passed our check. Against 9 measured levels in insulators, which are less surely assigned, HSE06 gave a value for 7, and was 0.54 eV off on average (8% of the insulator's calculated gap), mostly too low. That missed our marks, but beat predicting no change between like cases. Against 36 measured valence offsets at insulators, HSE06 was 0.73 eV off on average (36% of their size), mostly too low. That missed our marks, but beat predicting no change between like cases. HSE06's isotropic hyperfine couplings were a median of 22% from 9 measured ones. That missed our marks, but beat predicting no change between like cases. This stack's HSE06 barrier for holes from amorphous Si₃N₄ into GaN, at its (0001) face, is 0.10 eV (23%) over the median of 4 laboratories' measurements, which span 1.6 eV. This stack's HSE06 barrier for holes from GaN into amorphous Si₃N₄, at its (000-1) face, is 0.51 eV (11% of the latter layer's calculated gap) under the median of 2 laboratories' measurements. At the nitride's K centre (a dangling bond on Si with three N behind it), HSE06 had the neutral's spin on that Si, as measured, at 6 of 6 sites, and the measured negative U at 2 of 6 sites (with no value at 1). The mean of its two levels was 1.22 eV too low (27% of the gap). This is no independent check. A 4×4 k-mesh moved r²SCAN's formation energies of seven defects by up to 0.03 eV (about 1%) in a stack on Si that is 12 Å wide, and a Si vacancy's by 0.18 eV (about 5%) in one of 11 Å. The search for forms had one round unless the method says two, and it can miss a lower one, above all in a glass. After one round, a harder search put some charge over 0.1 eV lower in r²SCAN in 18 of 70 random defects, by 0.55 eV on average (19% of those formation energies) and up to 1.3. After two, a third round did so in 8 of 50 others, by 0.47 eV on average (23% of those formation energies) and up to 1.0. A state with fewer than two unpaired electrons had our DFT code's light search for lower electronic states, and its standard one lowered none of 180 such states. In 139 defects, VASP's r²SCAN levels on the same structures differed by 0.02 eV on average (0.8% of the first layer's HSE06 gap). In 73 cases drawn at random, a wider search from another seed found a passivated form over 0.1 eV lower in r²SCAN for 21, by up to 3.44 eV (74% of its binding energy). In 69 cases, VASP's r²SCAN binding energy on the same structures differed by 0.03 eV on average (0.5%).", "notes": ["In HSE06 the valence band of amorphous Si₃N₄ reaches into the gap of GaN, to 0.56 eV, so a level or a Fermi level under that lies in that band.", "With the passivant: None of the other charges that were tried gave HSE06 a deep level in that range. This cell can't show a shallow level."], "conventions": "Edges, levels and orbitals count from each functional's own valence edge of GaN, where that layer comes nearest to the bare defect. A built-in field makes that edge vary with depth, which moves any energy that changes the charge. A binding energy is what it takes to remove the passivant, and a reaction energy is negative where passivation gives energy off. An energy at an edge or at mid-gap has the Fermi level there in GaN, and each defect in its lowest held charge. Atoms keep their numbers in the clean stack, added ones follow those, and z runs across the layers. Each near atom is at its periodic image nearest the defect, so a bond may cross the cell's edge. An IAO charge is an atom's charge in our DFT code's intrinsic atomic orbitals.", "band_edges_eV": {"HSE06": {"GaN": {"valence": 0.0, "conduction": 3.21}, "amorphous Si₃N₄": {"valence": 0.56, "conduction": 5.0}}, "HISS": {"GaN": {"valence": 0.0, "conduction": 4.06}, "amorphous Si₃N₄": {"valence": 0.45, "conduction": 5.73}}, "TASK": {"GaN": {"valence": 0.0, "conduction": 3.11}, "amorphous Si₃N₄": {"valence": 0.64, "conduction": 5.15}}, "r²SCAN": {"GaN": {"valence": 0.0, "conduction": 2.36}, "amorphous Si₃N₄": {"valence": 0.61, "conduction": 4.16}}, "G₀W₀ from HSE06, in the bulk crystal, on HSE06's scale, with no like correction to the defect's levels": {"known_error": "G₀W₀'s edges aren't shown to be better than the hybrids'. It has no vertex terms or vibrations, its gap of Si is 1.41 eV, or 26% over the 1.12 measured at room temperature, and a start from r²SCAN made seven crystals' gaps 6 to 15% narrower.", "GaN": {"valence": -0.8, "conduction": 3.11}}}, "binding_energy_eV": {"against a free O atom": {"with both in charge +1": {"HSE06": 7.82, "HISS": 8.09, "r²SCAN": 8.15}, "at the valence edge": {"HSE06": 6.89, "HISS": 6.35, "r²SCAN": 8.15}, "at mid-gap": {"HSE06": 7.82, "HISS": 8.09, "r²SCAN": 8.15}, "at the conduction edge": {"HSE06": 7.32, "HISS": 6.95, "r²SCAN": 7.95}}}, "reaction_energy_at_mid-gap_eV": {"exchanging atoms with O₂ molecules": {"HSE06": -5.1, "HISS": -5.56, "r²SCAN": -5.32}, "from H₂O, giving off H₂": {"HSE06": -2.49, "HISS": -2.8, "r²SCAN": -2.84}}, "effect on the gap of GaN": {"bare, it has a deep level in the gap; with the passivant, it has the charge +1 across the gap, as a fixed charge or an ionised donor": ["HSE06", "HISS", "r²SCAN"]}, "lowest_held_charges_as_the_Fermi_level_rises_through_that_gap": {"bare": {"HSE06": ["+3", "+1", "0", "−1"], "HISS": ["+3", "+1", "0", "−1"], "TASK": ["+1", "0", "−1"], "r²SCAN": ["+1", "0"]}, "passivated": {"HSE06": ["+1"], "HISS": ["+1"], "r²SCAN": ["+1"]}}, "charge_transition_levels_eV": {"bare": {"+3/+2, which are never the lowest together in HSE06": {"HSE06": 0.51, "HISS": 0.91, "TASK": 0.04, "r²SCAN": -0.06}, "+3/+1": {"HSE06": 0.47, "HISS": 0.87, "TASK": -0.05, "r²SCAN": -0.08}, "+2/+1, which are never the lowest together in HSE06": {"HSE06": 0.42, "HISS": 0.83, "TASK": -0.14, "r²SCAN": -0.09}, "+1/0": {"HSE06": 2.82, "HISS": 3.34, "TASK": 2.37, "r²SCAN": 2.16}, "0/−1": {"HSE06": 3.1, "HISS": 3.64, "TASK": 2.68, "r²SCAN": 2.51}}, "passivated": "No deep level was found."}, "agreement_of_the_functionals": {"spread_of_the_binding_energy_at_mid-gap": "0.33 eV, or 4% of HSE06's binding energy", "all_give_the_reaction_with_the_elements_one_sign": true, "all_give_one_effect_on_the_gap": true}, "bare_at_mid-gap_in_HSE06": [{"charge": "+1", "net_spin_moment_mu_B": 0, "atoms": [{"atom": "Ga108", "bonds_angstrom": {"N123": 1.917, "N96": 1.926, "N103": 1.942}, "bond_angles_degrees": [106.7, 108.8, 110.4], "iao_charge": 0.66, "iao_charge_in_the_clean_stack": 0.85}, {"atom": "Ga118", "bonds_angstrom": {"N133": 1.91, "N102": 1.933, "N101": 1.934}, "bond_angles_degrees": [106.5, 109.6, 110.6], "iao_charge": 0.67, "iao_charge_in_the_clean_stack": 0.85}, {"atom": "Ga89", "bonds_angstrom": {"N73": 1.931, "N63": 1.932, "N75": 1.932}, "bond_angles_degrees": [109.2, 109.9, 110.0], "iao_charge": 0.68, "iao_charge_in_the_clean_stack": 0.85}, {"atom": "Ga120", "bonds_angstrom": {"N97": 1.898, "N105": 1.905, "N135": 1.951}, "bond_angles_degrees": [112.7, 116.3, 116.5], "iao_charge": 0.8, "iao_charge_in_the_clean_stack": 0.85}], "distances_across_the_defect_angstrom": {"Ga118–Ga89": 3.06, "Ga108–Ga89": 3.07, "Ga108–Ga118": 3.13, "Ga108–Ga120": 3.37, "Ga118–Ga120": 3.39, "Ga89–Ga120": 3.49}, "largest_move_of_a_host_atom_angstrom": {"within 5 Å": 0.23, "beyond": 0.03}, "localised_orbitals": [{"eV": -0.18, "spin": "both", "filling": 1.0, "share_on_the_near_atoms": 0.38, "largest_shares": {"Ga89": 0.06, "Ga108": 0.06, "Ga118": 0.06, "N243": 0.04}}, {"eV": 3.25, "spin": "both", "filling": 0.0, "share_on_the_near_atoms": 0.71, "largest_shares": {"Ga120": 0.26, "Ga89": 0.09, "N135": 0.07, "Ga118": 0.05}}, {"eV": 3.73, "spin": "both", "filling": 0.0, "share_on_the_near_atoms": 0.51, "largest_shares": {"Ga118": 0.14, "Ga108": 0.08, "Ga89": 0.06, "N96": 0.03}}, {"eV": 3.85, "spin": "both", "filling": 0.0, "share_on_the_near_atoms": 0.58, "largest_shares": {"Ga108": 0.18, "Ga89": 0.09, "Ga118": 0.06, "N123": 0.04}}], "included_correction_for_periodic_images_eV": 0.11}], "passivated_in_HSE06": [{"charge": "+1", "net_spin_moment_mu_B": 0, "atoms": [{"atom": "O293", "bonds_angstrom": {"Ga108": 2.016, "Ga118": 2.016, "Ga89": 2.029, "Ga120": 2.095}, "bond_angles_degrees": [106.7, 107.3, 109.5, 109.9, 110.3, 113.1], "iao_charge": -0.7}], "new_bonds_angstrom": {"Ga89–O293": 2.03, "Ga108–O293": 2.02, "Ga118–O293": 2.02, "Ga120–O293": 2.09}, "largest_move_of_a_host_atom_angstrom": {"within 5 Å": 0.11, "beyond": 0.03}, "included_correction_for_periodic_images_eV": 0.11, "near_atoms_angstrom": {"O293": [0.0, 0.0, 0.0], "Ga108": [1.37, -1.35, 0.61], "Ga118": [-1.84, -0.56, 0.59], "Ga89": [-0.01, -0.02, -2.03], "Ga120": [0.46, 1.88, 0.8], "N133": [-1.75, -0.51, 2.48], "N123": [1.3, -1.25, 2.5], "N97": [2.18, 2.24, 0.05], "N105": [-0.89, 3.0, 0.03], "N75": [0.42, 1.75, -2.59], "N63": [1.31, -1.31, -2.57], "N73": [-1.77, -0.55, -2.57], "N96": [3.08, -0.8, -0.01], "N102": [-3.1, 0.74, -0.03], "Ga149": [-0.01, 0.01, 3.2], "N101": [-2.22, -2.33, -0.05], "N103": [0.88, -3.1, -0.01]}}], "charges_tried_and_not_held_with_the_passivant": {"HSE06": {"0": "an electron lay in the stack's own empty states, wholly or in part"}, "r²SCAN": {"0": "an electron lay in the stack's own empty states, wholly or in part"}}, "run_times": ["r²SCAN relaxation in our DFT code, 30 runs (291 to 292 atoms): 60 to 1,119 s each on 16 vCPUs (AMD EPYC, Intel Xeon).", "search of the defect's forms with the learned potential PET-MAD, 4 runs (291 to 292 atoms): 239 to 578 s each on 16 vCPUs (AMD EPYC, Intel Xeon).", "r²SCAN single point with a search for lower states in our DFT code, 6 runs (291 to 292 atoms): 124 to 354 s each on 16 vCPUs (AMD EPYC, Intel Xeon).", "r²SCAN rough single points on the proposed forms in our DFT code, 10 runs (291 to 292 atoms): 79 to 190 s each on 16 vCPUs (AMD EPYC, Intel Xeon, Intel Xeon 6975P-C).", "relaxations with a learned potential, and not DFT, 12 runs (291 to 292 atoms): 6 to 17 s each on one shared H100.", "HSE06 relaxation in our DFT code, 4 runs (291 to 292 atoms): 358 to 760 s each on 16 vCPUs (AMD EPYC, Intel Xeon).", "HSE06 single point with a search for lower states in our DFT code (292 atoms): 599 s on 32 vCPUs (AMD EPYC).", "HSE06 relaxation in our DFT code, 2 runs (291 atoms): 398 to 418 s each on 32 vCPUs (AMD EPYC).", "HSE06 relaxation in our DFT code (291 atoms): 30 s on one H200.", "HSE06 single point with a search for lower states in our DFT code, 5 runs (291 atoms): 35 to 48 s each on one H200.", "HISS single point with a search for lower states in our DFT code, 5 runs (291 atoms): 50 to 70 s each on one H200.", "HISS single point with a search for lower states in our DFT code (292 atoms): 620 s on 32 vCPUs (AMD EPYC).", "TASK single point with a search for lower states in our DFT code, 6 runs (291 to 292 atoms): 135 to 567 s each on 16 vCPUs (AMD EPYC, Intel Xeon).", "r²SCAN relaxation in our DFT code, 6 runs (292 atoms): 12 to 22 s each on one H100.", "r²SCAN single point with a search for lower states in our DFT code (292 atoms): 12 s on one H100.", "HSE06 relaxation in our DFT code, 4 runs (292 atoms): 21 to 36 s each on one H100.", "HSE06 single point with a search for lower states in our DFT code (292 atoms): 39 s on one H100.", "HISS single point with a search for lower states in our DFT code (292 atoms): 68 s on one H100."]}